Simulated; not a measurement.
{"formula": "Pb3CuGe5O14", "space_group": "C2/c", "property": "refractive index and optical absorption", "method": {"name": "r²SCAN by independent particles, moved to HSE06's gap, without excitons, local fields, phonons or spin–orbit coupling", "program": "dft", "known_error": "We have no test on magnets, and in our tests on 54 other crystals with direct gaps over 1.2 eV, it missed the refractive index measured below the gap by 3% on average."}, "notes": ["In a magnet one shift for all transitions is crude, and those within an ion's own shell, which colour many such crystals, are missing. If p, d or f levels of Pb form a band edge, spin–orbit coupling mixes them, which can brighten a weak or forbidden transition, though not one that parity forbids, and can shrink the spread between polarisations.", "The onsets share the error of HSE06's gap. In our tests on nine magnetic oxides of copper, HSE06's gap was always wider than the measured one, by 1.4 eV on average.", "Coordinates of k are in the reciprocal axes of the conventional cell.", "The remaining notes are on the crystal's structure and ground state.", "r²SCAN binds monovalent Cu in oxides too weakly against divalent Cu and the metal, by about 0.1 eV for each Cu atom in our test against measurement. So it makes Cu₂O unstable against CuO and Cu, though the real one is stable.", "r²SCAN can choose the wrong magnetic order, or give one to a crystal that really has none."], "caution": "Some of these results are doubtful; see the notes after them.", "values": {"refractive_index_at_long_wavelengths": 1.91, "electronic_permittivity": 3.65, "refractive_index_at_589_nm": 1.95, "refractive_index_at_589_nm_by_polarisation": {"at 23° from a": 1.92, "along b": 1.95, "at 11° from c": 1.96}, "birefringence_at_long_wavelengths": 0.035, "birefringence_at_589_nm": 0.039, "abbe_number": 38, "onset_of_direct_absorption_at_1_per_μm_eV": 4.28, "onset_above_band_gap_eV": 0.59, "onset_of_direct_absorption_at_10_per_μm_eV": 5.8, "direct_absorption_at_589_nm_per_μm": 0, "efficiency_of_an_ideal_solar_cell_0.5_μm_thick_by_direct_absorption_percent": 0.0}, "structure": {"cell": {"a": 18.002, "b": 8.168, "c": 10.423, "beta": 124.29}, "sites": [["Pb", "4e", 0, 0.3512, 0.25], ["Pb", "8f", 0.1861, 0.0316, 0.4381], ["Cu", "4a", 0, 0, 0], ["Ge", "4e", 0, 0.7856, 0.25], ["Ge", "8f", 0.1237, 0.2948, 0.6537], ["Ge", "8f", 0.1623, 0.3182, 0.1326], ["O", "8f", 0.0548, 0.3806, 0.7056], ["O", "8f", 0.0637, 0.0654, 0.7133], ["O", "8f", 0.0767, 0.1707, 0.4872], ["O", "8f", 0.0977, 0.1966, 0.9677], ["O", "8f", 0.1505, 0.2725, 0.2814], ["O", "8f", 0.153, 0.4706, 0.5861], ["O", "8f", 0.2267, 0.2228, 0.8178]], "relaxed_in": "r²SCAN", "starting_structure": "a calculated one from the Materials Project"}, "ground_state": {"method": "r²SCAN", "program": "dft", "energy_above_hull_meV_per_atom": 4, "magnetic_order": "ferromagnetic", "kind_of_order_is_decided_in_this_method": false}, "notes_on_the_results": {"notes": ["Every transition is moved up by 1.95 eV, which makes the least direct gap 3.96 eV, as in HSE06. The band gap in HSE06 is 3.69 eV, and without a phonon or the flip of a spin nothing is absorbed between the two.", "The transition across r²SCAN's least direct gap, at the zone-boundary point k = (1, 0, 0), is forbidden or nearly so: its Kane energy 2|p|²/m is under 0.01 eV. The first transition at that point whose mean Kane energy is 1 eV or more lies 2.08 eV higher.", "Direct absorption that is under 1 per μm, but can still matter in a thick piece, begins at the least direct gap of 3.96 eV.", "Some polarisation reaches 1 per μm at 4.02 eV, but from 4.08 to 4.24 eV none does, and only at 4.70 eV do they all. The first polarisation lies at 6° from c and the last at 8° from c, 14° apart. In between, the strongest absorption falls back to 0.06 per μm, at 4.18 eV.", "Up to 11 eV, the mean ε₂, smoothed by 0.1 eV, has peaks of 0.43 at 5.1 eV and 4.1 at 8.1 eV.", "A weaker band lies below the main absorption, and the onset at 1 per μm may be either's.", "The remaining notes are on the crystal's structure and ground state.", "The magnetic order is undecided, since the lowest states are too close to rank with confidence.", "Without a U, the gap in r²SCAN of a compound with moments on an open d shell can be several times too narrow."]}, "run_times": {"this_property": ["HSE06 single point with band energies (46 atoms, 16 k-points, bands at 4 k-points, spin-polarised): 96 s on 32 vCPUs (AMD EPYC).", "r²SCAN single point with independent-particle optics (46 atoms, 72 k-points, 36-point k-mesh for the optics, 352 bands, k·p interpolation between the k-points, spin-polarised): 3.5 min on 16 vCPUs (AMD EPYC).", "r²SCAN single point with independent-particle optics (46 atoms, 72 k-points, 1 k-point for the optics, 65 empty bands, spin-polarised): 2.3 min on 16 vCPUs (Intel Xeon).", "Together these used 2.4 vCPU-hours."]}}